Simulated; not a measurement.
{"material": "amorphous ZnSnO₃", "defect": "holes trapped by the film itself, singly and as a closed-shell pair", "method": "These results are calculated by density functional theory, in the hybrid HSE06 unless a key names another functional. The film is modelled by 6 periodic cells, with no surface, which were chosen from 8 for a low energy and a wide gap. First the learned potential PET-MAD-S 1.6 quenched them from the melt at about 60 K/ps, with springs to keep hot anions from pairing. r²SCAN then aged each by keeping whichever of over 100 local disturbances lowered it, and r²SCAN+rVV10 relaxed it to zero stress. Plain r²SCAN then relaxed its atoms once more. Each site is one cell, with the deepest trap that was found in it at each charge. A pair can lie elsewhere than a single carrier, or switch several bonds, so U needn't be one trap's. Our plane-wave PAW DFT code relaxed each charge at fixed volume and spin, first in r²SCAN (500 eV) from distorted starts and from the neighbouring charges' structures, and then in HSE06 (450 eV) from the best of those, at the k-point (¼, ¼, ¼), with Γ too for the band edges. Spin–orbit coupling and zero-point motion are left out. Charged cells have Kumagai and Oba's correction, and vertical levels that of Gake et al., both in our own code, with the film's dielectric constants from perturbation theory in r²SCAN, at Γ in one to three of its cells.", "known_error": "In our tests, mostly on vacancies, H and main-group guests in oxides and nitrides, a site's thermodynamic level in HSE06 moved by 0.05 eV in VASP at the same structures (root mean square), by 0.2 in a cell four times as large, and by 0.2 with 60% more starts, which moved a mean of six sites by 0.1. Most hardly moved, and a few by 1 eV or more. Those starts moved HSE06's vertical levels by 0.4 eV, and formation energies in both HSE06 and r²SCAN by 0.2, apart from two sites in Si₃N₄. Where we compared them, HSE06's gaps of such cells lay from about 1.5 eV under measured ones (SiO₂ and AlN) to about 1 over (Nb₂O₅), so whether a level near an edge is in a real film's gap isn't settled.", "check_against_measurements": "In HSE06, eleven vertical levels in amorphous oxides were 0.9 eV from measured absorption, photoemission and detrapping energies (root mean square), which misses our bar of 0.6, though an absorption also has the attraction that these leave out. The error in a change was 1.2 eV, against 2.1 for predicting none. HSE06's thermodynamic levels in two silicate glasses failed against redox potentials in melts: under 80% of pairs were in order, and changes were worse than predicting none. A melt compensates each charge and these cells don't, and the errors follow the defect's charge, by about 1 eV for each unit.", "definitions": "A level is the Fermi level at which two relaxed charges are equal in energy, whatever barrier lies between them. A vertical level keeps the atoms of its first charge, and has no attraction between electron and hole. Each method's edges are its own highest filled and lowest empty levels of the same cell with nothing added. They can be tail states, and they and the film's own traps can lie on the miscoordinated atoms that a fast quench leaves. U is the level at which a charge gains an electron less that at which it loses one. A carrier counts as spread if under about half of it lies in a sphere of 15 atoms' volume. So small a cell can't hold a shallow, hydrogen-like state. A state with no unpaired electron is spin-restricted. Each method has its own state of each charge, which is the lowest that it found, except that one with a spread carrier has to be 0.7 eV lower to count. Charges that weren't tried can be lower, as the film itself can trap further carriers. A bond is any contact within 0.45 Å of the covalent radii's sum that no third atom bridges at over 80°. An atom's spin or share is that in its Voronoi cell.", "charges_tried": ["+2", "+1", "0"], "site": "1 of 6", "the_host_cells_atoms_by_number_of_bonds_in_r2scan": {"O": {"2": 1, "3": 37, "4": 25}, "Sn": {"4": 1, "5": 3, "6": 17}, "Zn": {"4": 13, "5": 8}}, "structure_before_relaxing_made_from_the_r2scan_host": {"lattice_angstrom": [[10.799, 0.252, 0.291], [0.252, 10.941, -0.074], [0.291, -0.074, 10.643]], "positions_angstrom": {"O1": [6.51, 0.92, 1.59], "O2": [8.51, 8.46, 8.79], "O3": [3.35, 7.03, 10.05], "O4": [1.83, 7.25, 5.17], "O5": [8.7, 5.5, 8.69], "O6": [9.95, 6.02, 1.6], "O7": [6.91, 10.3, 9.82], "O8": [4.83, 1.74, 10.33], "O9": [7.88, 2.51, 9.58], "O10": [3.38, 1.54, 7.78], "O11": [5.25, 3.6, 7.55], "O12": [9.6, 1.03, 5.96], "O13": [0.93, 9.76, 4.57], "O14": [3.6, 4.59, 0.73], "O15": [1.62, 7.01, 1.68], "O16": [9.94, 3.93, 10.55], "O17": [7.92, 3.6, 6.75], "O18": [5.85, 6.64, 6.92], "O19": [7.98, 9.49, 5.99], "O20": [0.37, 5.46, 3.86], "O21": [3.72, 10.07, 10.21], "O22": [7.04, 3.66, 1.33], "O23": [10.04, 3.41, 4.67], "O24": [1.67, 1.72, 10.28], "O25": [6.2, 4.75, 9.78], "O26": [8.6, 6.66, 6.14], "O27": [9.25, 11.02, 8.39], "O28": [8.6, 8.75, 1.28], "O29": [1.96, 3.29, 6.01], "O30": [10.8, 5.48, 7.01], "O31": [9.49, 2.58, 2.19], "O32": [4.8, 1.53, 5.27], "O33": [3.15, 5.47, 6.84], "O34": [3.21, 10.28, 5.42], "O35": [1.3, 3.38, 1.96], "O36": [5.71, 9.14, 1.21], "O37": [1.4, 10.39, 7.95], "O38": [10.59, 8.8, 6.87], "O39": [5.91, 4.59, 4.98], "O40": [3.18, 5.03, 4.1], "O41": [9.2, 10.91, 3.46], "O42": [5.79, 10.15, 3.89], "O43": [6.98, 7.64, 3.64], "O44": [5.98, 7.48, 9.57], "O45": [0.38, 8.91, 0.02], "O46": [1.98, 4.32, 9.0], "O47": [11.11, 6.68, 9.24], "O48": [5.64, 9.64, 7.41], "O49": [2.97, 8.11, 7.64], "O50": [1.06, 10.74, 1.96], "O51": [4.67, 7.82, 4.86], "O52": [1.94, 1.51, 4.16], "O53": [9.42, 0.45, 0.53], "O54": [4.78, 3.0, 2.86], "O55": [8.41, 5.19, 3.49], "O56": [4.76, 6.61, 2.02], "O57": [3.22, 8.94, 2.57], "O58": [7.09, 2.25, 4.18], "O59": [9.94, 8.42, 3.5], "O60": [6.85, 1.24, 7.35], "O61": [3.83, 0.55, 2.27], "O62": [10.58, 2.77, 7.88], "O63": [7.37, 6.58, 0.84], "Sn64": [2.48, 10.59, 3.38], "Sn65": [10.82, 4.52, 8.84], "Sn66": [9.68, 7.17, 7.73], "Sn67": [8.8, 1.93, 7.72], "Sn68": [8.12, 4.8, 10.51], "Sn69": [9.74, 9.96, 5.19], "Sn70": [7.51, 10.16, 7.87], "Sn71": [2.51, 0.41, 9.1], "Sn72": [6.2, 2.79, 5.97], "Sn73": [8.1, 1.92, 0.8], "Sn74": [10.1, 9.98, 1.9], "Sn75": [10.3, 4.42, 2.87], "Sn76": [1.59, 5.22, 5.44], "Sn77": [5.09, 10.94, 0.46], "Sn78": [5.5, 1.13, 3.38], "Sn79": [1.82, 8.97, 6.3], "Sn80": [7.45, 8.41, 10.55], "Sn81": [4.7, 6.2, 0.04], "Sn82": [5.17, 8.38, 2.98], "Sn83": [8.53, 7.08, 2.59], "Sn84": [4.56, 5.96, 5.49], "Zn85": [5.11, 9.93, 5.66], "Zn86": [2.45, 8.61, 0.64], "Zn87": [6.69, 4.13, 3.25], "Zn88": [0.41, 2.14, 5.58], "Zn89": [4.82, 8.05, 8.12], "Zn90": [9.0, 1.83, 4.1], "Zn91": [2.35, 6.45, 8.49], "Zn92": [0.93, 7.38, 3.45], "Zn93": [10.67, 10.22, 9.44], "Zn94": [3.22, 3.55, 7.62], "Zn95": [0.45, 1.55, 1.29], "Zn96": [11.11, 7.16, 0.51], "Zn97": [2.97, 1.35, 5.91], "Zn98": [5.0, 3.22, 0.96], "Zn99": [6.78, 5.19, 7.82], "Zn100": [5.9, 2.32, 8.89], "Zn101": [7.08, 7.7, 5.61], "Zn102": [2.95, 5.79, 2.3], "Zn103": [2.87, 3.06, 3.32], "Zn104": [9.0, 4.88, 5.54], "Zn105": [2.08, 3.57, 0.09]}}, "gap_in_hse06_ev": 2.4, "gap_in_r2scan_ev": 1.2, "levels": [{"charges": "+2/+1", "above_valence_edge_in_hse06_ev": 1.37, "below_conduction_edge_in_hse06_ev": 1.03, "above_valence_edge_in_r2scan_ev": 0.2}, {"charges": "+1/0", "above_valence_edge_in_hse06_ev": 0.76, "below_conduction_edge_in_hse06_ev": 1.64, "above_valence_edge_in_r2scan_ev": 0.0}, {"charges": "+2/0", "above_valence_edge_in_hse06_ev": 1.07, "below_conduction_edge_in_hse06_ev": 1.34, "above_valence_edge_in_r2scan_ev": 0.1}], "vertical_levels": [{"from_charge": "+1", "to_charge": "0", "above_valence_edge_in_hse06_ev": 2.33, "below_conduction_edge_in_hse06_ev": 0.07}], "u_by_charge_in_hse06_ev": {"+1": -0.62}, "states_in_hse06": [{"charge": "+2", "unpaired_electrons": 0, "carriers": "bound", "lowest_of_the_charges_tried_at_fermi_levels": "below 1.07 eV", "correction_included_in_hse06_ev": 0.41, "new_bonds_between_anions": ["O15–O57 at 1.45 Å"], "trapped_pairs": [{"what": "two holes, in a new bond", "mainly_on": [{"atom": "O15", "bonds": "O at 1.46, Zn at 2.00, Zn at 2.04 Å"}, {"atom": "O57", "bonds": "O at 1.46, Sn at 2.15, Zn at 2.30, Sn at 2.34 Å"}]}], "unpaired_electrons_tried_in_either_method": [0], "starts": {"HSE06": 2, "r²SCAN": 15}, "largest_force_ev_per_angstrom": 0.028, "relaxed_positions_of_atoms_that_moved_over_0.15_angstrom": {"O2": [8.38, 8.38, 8.73], "O3": [2.99, 6.89, 10.3], "O4": [1.73, 7.2, 5.43], "O6": [10.33, 6.25, 1.74], "O14": [3.53, 4.61, 0.86], "O15": [2.17, 7.65, 2.38], "O16": [9.94, 4.18, 10.59], "O20": [0.64, 5.43, 3.79], "O26": [8.74, 6.69, 6.01], "O32": [4.87, 1.4, 5.3], "O44": [5.76, 7.5, 9.63], "O51": [4.57, 7.7, 4.72], "O54": [4.66, 2.82, 2.85], "O55": [8.53, 5.22, 3.34], "O57": [3.08, 8.78, 2.43], "O61": [3.81, 0.28, 2.34], "O63": [7.53, 6.57, 0.75], "Sn81": [4.53, 6.2, 0.05], "Sn82": [5.31, 8.32, 2.99], "Zn85": [5.12, 10.11, 5.66], "Zn86": [2.37, 8.8, 0.25], "Zn87": [6.85, 4.13, 3.24], "Zn89": [4.89, 8.04, 7.97], "Zn92": [0.75, 7.42, 3.77], "Zn96": [10.99, 7.24, 0.3], "Zn102": [3.1, 5.84, 2.51]}}, {"charge": "+1", "unpaired_electrons": 1, "carriers": "bound", "correction_included_in_hse06_ev": 0.1, "atoms_with_most_spin": [{"atom": "O15", "spin": 0.77, "bonds": "Zn at 1.95, Zn at 1.96, Zn at 2.30 Å"}, {"atom": "O57", "spin": 0.14, "bonds": "Sn at 2.02, Zn at 2.07, Sn at 2.13 Å"}], "other_minima": [{"uncorrected_energy_over_this_in_hse06_ev": 0.36, "unpaired_electrons": 1}, {"uncorrected_energy_over_this_in_hse06_ev": 0.56, "unpaired_electrons": 1}], "unpaired_electrons_tried_in_either_method": [1], "starts": {"HSE06": 6, "r²SCAN": 8}, "largest_force_ev_per_angstrom": 0.024, "relaxed_positions_of_atoms_that_moved_over_0.15_angstrom": {"O3": [3.06, 6.95, 10.23], "O4": [1.79, 7.21, 5.33], "O6": [10.23, 6.19, 1.72], "O15": [1.68, 7.11, 2.02], "O16": [9.91, 4.1, 10.6], "O44": [5.81, 7.52, 9.62], "Sn81": [4.55, 6.21, 0.02], "Zn86": [2.44, 8.8, 0.55], "Zn89": [4.89, 8.05, 7.99], "Zn92": [0.75, 7.38, 3.72]}}, {"charge": "0", "unpaired_electrons": 0, "lowest_of_the_charges_tried_at_fermi_levels": "above 1.07 eV", "unpaired_electrons_tried_in_either_method": [0], "starts": {"HSE06": 2, "r²SCAN": 3}, "largest_force_ev_per_angstrom": 0.018}]}